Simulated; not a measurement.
{"material": "amorphous SiO₂/largely crystalline HfO₂ with an oxide layer of 50% Li and 50% Sn, at 3.6×10¹⁴ cations/cm²", "family": "thinner and thicker dipole layers between amorphous silica and largely crystalline hafnia", "design": {"dopant": "Sn", "codopant": "Li", "share": 50, "cations": 4}, "added_cations_1e14_per_cm2": {"Li": 1.81, "Sn": 1.81}, "method": "Learned potentials made this structure. NEP89 quenched the two films, and PET-MAD relaxed them, and then, with every mass set to 25 u, melted the middle of the stack at 5000 K, held it at 3200 K for 4.5 ps, cooled it to 1400 K in 9 ps and then to 100 K, and relaxed it. r²SCAN at 500 eV (PAW, Γ point, dipole correction) then relaxed it for up to 12 steps, towards 0.12 eV/Å. Atoms tagged 0 stayed where the potentials put them, and those tagged 2 moved as one body. The undoped stacks' and crystalline oxides' values were calculated beforehand in the DFT code, with the same PAW files. A threshold shift is the vacuum step of a blank, which is the same stack with a layer of HfO₂, less this stack's. The blank's layer has as many cations as this one. What HSE06 adds to the blank is taken from a blank with eight. No cell was tested for whether bonds still join the silica to the hafnia.", "check_against_measurements": "At this dose the method failed its check. With La, Al and Y, mean shifts from the blank were 0.165 V off, where predicting no shift gives 0.166, though the three came out in the measured order. From the stack with no layer, which wasn't the check's zero, they were 0.05 V off. The measured values were interpolated or scaled from other doses, and the other elements and quantities are unchecked at this one. No measured shift was compared for Li. No measured shift was compared for Sn.", "limits": "There is no silicon channel, gate metal or fixed charge, and the layer was put at the interface by hand. The potentials have no explicit long-range electrostatics. PET-MAD's energies favour large dipoles more than r²SCAN's do, so it probably exaggerates differences between layers. The slab's free faces can set its gap. The melt's height is fixed by an assumed volume for each oxide, which the added thickness mostly repeats.", "note": "This is one small glass. Its step scatters from glass to glass by 0.6 to 1.2 V, depending on the layer, so only the mean of many is a prediction. A state's shares are as the DFT code divides it among the atoms, and another division would give other shares.", "zero_of_the_shifts": "The blank only adds HfO₂ to HfO₂, which should shift nothing, yet its vacuum step lies 0.21 ± 0.05 V from that of the stack with no layer, for an unknown cause. So the zero of these shifts is unsure by about that much, and those from the blank were mostly more negative than the measured ones.", "threshold_shift_of_all_cells_V": {"mean": -0.306, "standard_error": 0.077, "cells": 124, "mean_from_the_stack_with_no_layer": -0.094}, "r2SCAN": {"vacuum_step_hafnia_less_silica_eV": -1.136, "slab_gap_eV": 2.674, "highest_filled_state_shares": {"O": 0.93, "Si": 0.05, "Hf": 0.0, "Li": 0.02, "Sn": 0.0}, "lowest_empty_state_shares": {"O": 0.55, "Si": 0.03, "Hf": 0.06, "Li": 0.0, "Sn": 0.36}, "threshold_shift_V": 0.217, "largest_force_left_eV_per_angstrom": 0.084, "dopants": {"Li": {"effective_coordination_number": 2.66, "oxygen_bond_angstrom": 1.972, "share_of_its_oxygens_on_Si": 0.71, "share_of_its_oxygens_on_Hf": 0.29}, "Sn": {"effective_coordination_number": 5.07, "oxygen_bond_angstrom": 2.035, "share_of_its_oxygens_on_Si": 0.33, "share_of_its_oxygens_on_Hf": 0.78}}, "Si_O_Si_bridges": 42, "oxygens_on_one_Si": 12, "O_O_bonds": 0}, "structure_from_the_learned_potentials": {"cell_angstrom": [10.5, 10.5, 27.0], "elements": "O Si O Si O O O O O O Si O Si O O O O Si O Si O O O Si O O Si O O O O Si Si Si O O Si O Si O O O O O O O Si Si Si O Si O Si Si O Si O O O O Si O Si Si O O O O O O Si O O Hf O O Hf Hf Hf Hf O Hf O O Hf O Hf Hf Hf Hf O Hf O O O Hf O O Hf Hf O O O O O O O O O O O Hf Hf O O O O O Hf O Hf Hf O Hf Hf O O O Hf O O O O O O O Hf O O O O O O O O O Li O Sn O Li O Sn", "tags": "011100111010010010100100011001100000111000110001110100000111101111111011211212222112122221111221122112222122121211212221211211122221121111121211111111111", "positions_angstrom": [[3.092, 1.121, 7.552], [2.93, 9.385, 10.602], [5.347, 5.96, 9.766], [6.071, 9.15, 10.801], [2.183, 6.984, 5.761], [3.866, 6.94, 7.801], [1.715, 2.165, 9.598], [2.053, 8.043, 10.396], [1.776, 0.169, 14.353], [9.058, 6.115, 8.47], [3.18, 0.083, 13.602], [5.565, 9.463, 7.394], [1.804, 0.98, 8.517], [10.401, 6.59, 10.491], [3.583, 2.873, 5.738], [0.832, 9.074, 6.399], [0.378, 4.259, 9.466], [8.568, 6.41, 6.96], [6.812, 10.284, 15.593], [7.041, 9.083, 7.955], [3.903, 4.361, 8.035], [10.257, 8.979, 9.239], [1.005, 6.893, 8.072], [4.42, 4.039, 6.521], [9.868, 6.897, 6.07], [6.332, 7.776, 11.58], [7.199, 1.345, 12.017], [9.535, 0.22, 5.391], [8.294, 2.97, 8.02], [0.313, 2.931, 11.857], [2.9, 10.03, 12.1], [8.001, 0.454, 5.924], [0.483, 0.132, 6.126], [3.167, 1.306, 5.947], [6.786, 10.088, 5.186], [8.024, 4.979, 6.337], [2.881, 5.628, 11.678], [0.989, 7.596, 14.769], [9.723, 5.37, 9.703], [7.524, 7.674, 7.201], [7.779, 2.079, 5.745], [0.487, 0.898, 7.573], [7.072, 9.114, 9.53], [9.696, 6.419, 13.356], [7.997, 10.326, 7.453], [5.934, 3.531, 6.727], [3.774, 6.914, 6.157], [8.278, 2.897, 9.665], [0.434, 2.852, 10.248], [2.257, 10.277, 9.454], [7.532, 3.424, 6.669], [4.504, 9.934, 14.367], [3.947, 5.738, 8.908], [5.308, 9.598, 5.796], [4.627, 8.132, 5.445], [0.841, 7.464, 6.548], [4.285, 0.281, 5.379], [7.139, 2.179, 10.585], [6.6, 10.367, 11.718], [4.532, 9.222, 10.316], [9.715, 2.546, 13.022], [4.343, 5.45, 5.693], [0.652, 7.73, 9.527], [5.701, 6.284, 11.351], [8.538, 4.378, 10.28], [1.718, 6.391, 12.482], [2.91, 4.077, 12.2], [2.81, 5.564, 10.055], [8.77, 1.241, 12.555], [1.712, 0.873, 5.314], [0.754, 6.371, 13.757], [9.608, 1.944, 9.847], [3.472, 2.897, 19.807], [6.048, 8.232, 15.491], [1.222, 4.883, 14.501], [8.673, 8.143, 21.762], [1.057, 7.816, 16.725], [9.97, 2.892, 21.39], [2.058, 8.145, 20.289], [4.722, 2.893, 21.392], [6.193, 9.893, 20.0], [7.968, 5.555, 13.596], [8.01, 8.091, 15.929], [8.722, 6.392, 19.804], [5.571, 1.307, 15.032], [8.672, 1.145, 21.762], [9.97, 6.392, 21.39], [9.971, 9.892, 21.391], [7.307, 1.143, 20.286], [6.087, 4.722, 16.05], [9.869, 8.354, 17.688], [3.518, 2.87, 17.708], [4.714, 3.781, 14.926], [8.722, 9.891, 19.805], [3.424, 8.146, 21.765], [8.342, 2.861, 17.552], [4.417, 1.178, 16.849], [3.423, 4.649, 21.766], [2.057, 4.646, 20.29], [4.014, 6.611, 17.75], [5.919, 6.584, 16.899], [0.614, 4.643, 21.812], [3.423, 1.146, 21.764], [8.673, 4.644, 21.763], [0.945, 6.395, 20.001], [4.696, 4.535, 17.614], [8.723, 2.893, 19.804], [5.866, 8.142, 21.81], [8.045, 5.25, 15.677], [6.195, 2.892, 20.001], [2.258, 2.909, 15.92], [4.721, 9.892, 21.391], [8.389, 9.729, 17.441], [7.584, 4.671, 18.096], [5.866, 1.142, 21.813], [10.346, 6.041, 17.014], [0.944, 2.893, 20.003], [0.944, 9.895, 20.002], [7.308, 4.643, 20.286], [8.706, 3.744, 13.336], [2.057, 1.144, 20.29], [8.391, 6.617, 17.386], [7.327, 8.188, 18.27], [7.307, 8.143, 20.287], [3.332, 10.022, 17.671], [2.093, 4.3, 18.189], [4.553, 8.567, 16.911], [3.472, 9.894, 19.806], [4.721, 6.392, 21.39], [6.193, 6.392, 20.0], [3.473, 6.396, 19.806], [2.477, 8.094, 18.252], [6.41, 1.852, 13.312], [0.615, 8.143, 21.814], [6.226, 6.568, 14.399], [2.225, 1.271, 18.175], [0.823, 1.102, 15.843], [6.834, 2.747, 16.168], [2.546, 6.223, 16.521], [0.615, 1.142, 21.814], [10.223, 2.956, 16.886], [5.866, 4.642, 21.812], [9.569, 0.26, 16.144], [7.703, 1.074, 18.169], [3.725, 1.66, 13.73], [4.264, 6.339, 12.11], [8.523, 0.084, 14.544], [6.753, 5.304, 12.028], [0.999, 4.527, 16.534], [0.072, 2.117, 14.294], [9.512, 0.033, 8.914], [1.668, 9.8, 16.637], [2.952, 3.507, 14.049]]}, "structure_after_r2SCAN": {"cell_angstrom": [10.5, 10.5, 27.0], "elements": "O Si O Si O O O O O O Si O Si O O O O Si O Si O O O Si O O Si O O O O Si Si Si O O Si O Si O O O O O O O Si Si Si O Si O Si Si O Si O O O O Si O Si Si O O O O O O Si O O Hf O O Hf Hf Hf Hf O Hf O O Hf O Hf Hf Hf Hf O Hf O O O Hf O O Hf Hf O O O O O O O O O O O Hf Hf O O O O O Hf O Hf Hf O Hf Hf O O O Hf O O O O O O O Hf O O O O O O O O O Li O Sn O Li O Sn", "tags": "011100111010010010100100011001100000111000110001110100000111101111111011211212222112122221111221122112222122121211212221211211122221121111121211111111111", "positions_angstrom": [[3.092, 1.121, 7.552], [2.879, 9.329, 10.567], [5.33, 5.97, 9.755], [6.028, 9.066, 10.794], [2.183, 6.984, 5.761], [3.866, 6.94, 7.801], [1.7, 2.156, 9.605], [2.016, 7.994, 10.35], [1.705, 0.046, 14.412], [9.058, 6.115, 8.47], [3.046, -0.067, 13.568], [5.565, 9.463, 7.394], [1.804, 0.98, 8.517], [10.357, 6.592, 10.481], [3.583, 2.873, 5.738], [0.832, 9.074, 6.399], [0.355, 4.253, 9.487], [8.568, 6.41, 6.96], [6.59, 10.135, 15.563], [7.041, 9.083, 7.955], [3.903, 4.361, 8.035], [10.22, 8.971, 9.22], [1.005, 6.893, 8.072], [4.42, 4.039, 6.521], [9.868, 6.897, 6.07], [6.278, 7.702, 11.61], [7.142, 1.273, 11.983], [9.535, 0.22, 5.391], [8.294, 2.97, 8.02], [0.273, 2.873, 11.852], [2.74, 9.936, 12.063], [8.001, 0.454, 5.924], [0.483, 0.132, 6.126], [3.167, 1.306, 5.947], [6.786, 10.088, 5.186], [8.024, 4.979, 6.337], [2.812, 5.538, 11.636], [0.706, 7.454, 14.636], [9.691, 5.361, 9.711], [7.524, 7.674, 7.201], [7.779, 2.079, 5.745], [0.487, 0.898, 7.573], [7.035, 9.036, 9.529], [9.522, 6.235, 13.158], [7.997, 10.326, 7.453], [5.934, 3.531, 6.727], [3.774, 6.914, 6.157], [8.252, 2.88, 9.662], [0.412, 2.833, 10.241], [2.249, 10.257, 9.429], [7.532, 3.424, 6.669], [4.38, 9.744, 14.262], [3.947, 5.738, 8.908], [5.308, 9.598, 5.796], [4.627, 8.132, 5.445], [0.841, 7.464, 6.548], [4.285, 0.281, 5.379], [7.116, 2.136, 10.567], [6.548, 10.298, 11.682], [4.485, 9.15, 10.331], [9.652, 2.428, 12.977], [4.343, 5.45, 5.693], [0.607, 7.717, 9.506], [5.618, 6.223, 11.357], [8.508, 4.362, 10.281], [1.628, 6.282, 12.423], [2.836, 3.975, 12.11], [2.783, 5.531, 10.016], [8.714, 1.13, 12.5], [1.712, 0.873, 5.314], [0.566, 6.225, 13.615], [9.587, 1.932, 9.834], [3.116, 2.744, 19.641], [5.729, 8.047, 15.33], [0.976, 4.733, 14.35], [8.316, 7.99, 21.596], [0.72, 7.644, 16.59], [9.613, 2.739, 21.224], [1.702, 7.992, 20.123], [4.365, 2.74, 21.225], [5.837, 9.74, 19.833], [7.825, 5.382, 13.531], [7.691, 7.9, 15.743], [8.365, 6.239, 19.638], [5.39, 1.188, 14.972], [8.316, 0.992, 21.595], [9.613, 6.239, 21.223], [9.614, 9.739, 21.224], [6.95, 0.99, 20.12], [5.79, 4.622, 15.884], [9.503, 8.176, 17.495], [3.24, 2.731, 17.565], [4.433, 3.676, 14.785], [8.365, 9.738, 19.638], [3.067, 7.993, 21.599], [8.055, 2.728, 17.421], [4.136, 1.02, 16.742], [3.067, 4.496, 21.6], [1.701, 4.493, 20.124], [3.676, 6.446, 17.595], [5.585, 6.455, 16.76], [0.257, 4.49, 21.646], [3.067, 0.993, 21.598], [8.316, 4.491, 21.596], [0.588, 6.242, 19.835], [4.381, 4.396, 17.454], [8.367, 2.74, 19.637], [5.51, 7.989, 21.644], [7.798, 5.071, 15.58], [5.838, 2.739, 19.835], [2.023, 2.79, 15.81], [4.364, 9.739, 21.225], [8.024, 9.608, 17.233], [7.256, 4.518, 17.959], [5.509, 0.989, 21.646], [10.045, 5.865, 16.885], [0.587, 2.74, 19.836], [0.588, 9.742, 19.836], [6.951, 4.49, 20.12], [8.6, 3.591, 13.284], [1.7, 0.991, 20.124], [8.094, 6.481, 17.249], [6.984, 8.066, 18.096], [6.95, 7.99, 20.121], [3.015, 9.848, 17.519], [1.784, 4.156, 18.046], [4.194, 8.406, 16.731], [3.116, 9.741, 19.64], [4.364, 6.239, 21.224], [5.837, 6.239, 19.833], [3.116, 6.243, 19.64], [2.153, 7.915, 18.101], [6.337, 1.724, 13.292], [0.258, 7.99, 21.648], [5.965, 6.325, 14.316], [1.863, 1.129, 17.959], [0.608, 0.957, 15.857], [6.543, 2.62, 16.044], [2.224, 6.054, 16.359], [0.258, 0.989, 21.648], [9.948, 2.814, 16.769], [5.509, 4.489, 21.646], [9.304, 0.163, 16.028], [7.367, 0.947, 18.015], [3.602, 1.507, 13.639], [4.172, 6.276, 12.088], [8.314, 0.011, 14.408], [6.624, 5.162, 11.966], [0.719, 4.377, 16.373], [0.035, 1.998, 14.222], [9.51, 0.045, 8.927], [1.301, 9.608, 16.583], [2.691, 3.307, 13.918]]}, "run_times": ["melt and quench of 2 cells with the learned potential PET-MAD, 64 runs (153 atoms): 2,410 to 6,810 s each on 4 vCPUs (AMD EPYC, Intel Xeon).", "r²SCAN relaxation, 128 runs (153 atoms): 100 to 807 s each on 16 vCPUs (AMD EPYC, Intel Xeon).", "HSE06 single point, 4 runs (153 atoms): 536 to 932 s each on 16 vCPUs (AMD EPYC, Intel Xeon)."]}